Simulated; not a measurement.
{"formula": "Na7Co2O6", "space_group": "C2/c", "property": "each d shell's own U and V, and the gap and moments with them", "method": {"name": "linear response for U and V, starting from the crystal as relaxed in r²SCAN", "program": "dft", "settings": {"element": "Co"}, "run_in": "PBEsol+U+V", "as_run": ["The DFT code calculated U and V by linear response in PBEsol, in the ground state's magnetic order and with no atom moved, and repeated that until they were self-consistent."], "by_quantity": ["band gap, spin moment of Co: PBEsol with its own U and V"], "in_general": "U, the repulsion within a d shell, and V, that with the ligands' p shells, come from their occupations' response to shifted levels, self-consistently in PBEsol, on the ground state's structure and magnetic order. A U belongs to its functional and orbitals, here the 2+ ions'. Gaps missed measured ones by 0.7 eV on average. A 3d oxide's valence top can be falsely O p, as in LiCoO₂. The DFT code calculates the states, their responses and each U and V. Our own scripts take means, gaps and orbitals' shares from its outputs, and the middle of any V that it gives only as a range.", "caveats": ["The ground state's runs didn't search the filling of the open d or f shell, so a state of lower energy, perhaps with a gap, may have been missed.", "U and V are calculated, but the orbitals on which they act were chosen here partly for giving gaps nearer to some measured ones, perhaps including this crystal's."]}, "notes": ["The DFT code calculated U and V by linear response in PBEsol, in the ground state's magnetic order and with no atom moved, and repeated that until they were self-consistent."], "values": {"mean_U_by_linear_response_in_eV": 6.68, "mean_V_to_the_ligands_by_linear_response_in_eV": 1.23, "band_gap_by_PBEsol+U+V_in_eV": 0.96, "largest_moment_of_an_atom_by_PBEsol+U+V_in_μB": 2.63, "d_share_of_the_valence-band_top_by_PBEsol+U+V_in_%": 20}, "structure": {"cell": {"a": 14.561, "b": 5.709, "c": 10.491, "beta": 105.27}, "sites": [["Na", "4e", 0, 0.0727, 0.25], ["Na", "8f", 0.0598, 0.362, 0.6508], ["Na", "8f", 0.1678, 0.4071, 0.4053], ["Na", "8f", 0.2251, 0.0343, 0.8069], ["Co", "8f", 0.1249, 0.1143, 0.0388], ["O", "8f", 0.0955, 0.2301, 0.8749], ["O", "8f", 0.1209, 0.2712, 0.1883], ["O", "8f", 0.1751, 0.1739, 0.5838]], "relaxed_in": "r²SCAN", "starting_structure": "a measured one from the Crystallography Open Database"}, "notes_on_the_results": {"notes": ["U: Co 6.08 to 7.29 eV. V: Co–O 1.22 to 1.28 eV at 1.79 Å and 1.19 to 1.23 eV at 1.82 Å, with 1.23 eV at lengths between.", "Raising the d levels of one Co atom drives electrons out of its shell at 0.224 per eV with the potential held, and at 0.0894 once the other electrons have responded, on average over the Co atoms. U is roughly the difference of those two rates' reciprocals.", "Occupations of the natural d orbitals, out of 1: some Co, 7.03 electrons, majority 1.00 × 4, 0.97 and minority 0.95, 0.38, 0.36, 0.22, 0.17; other Co, 7.25 electrons, majority 0.99 × 4, 0.94 and minority 0.99, 0.88, 0.22, 0.17, 0.08.", "Band gap: U and V give 0.96 eV, the same U alone gives 0.57 eV, and plain PBEsol gives none.", "Moments within atomic spheres, with U and V, with the same U alone and with neither, in turn: Co 2.30 to 2.63, 2.35 to 2.68 and 2.33 μB.", "Within 0.3 eV of the k-mesh's band edges, the valence band is 76% O p and 20% Co d, and the conduction band 65% Co d and 20% O p. Here d is counted on the 2+ ions' orbitals. So large a U sinks the filled d levels too far: the top came out mostly O p even in oxides whose real top is a 3d shell's, such as LiCoO₂, so this can't show whether the real top is d or p.", "The valence band's top has the minority spin, by 0.14 eV, and the conduction band's bottom has the minority spin, by 0.22 eV."]}, "run_times": {"this_calculation": ["PBEsol+U+V self-consistent Hubbard parameters by DFPT with ground states and bands (30 atoms, 2×2×2 k-mesh, 9-point q-mesh, spin-polarised): 22 min on 60 vCPUs (AMD EPYC)."]}}